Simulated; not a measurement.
{"formula": "CuPdF4", "space_group": "P2_1/c", "property": "refractive index and optical absorption", "method": {"name": "r²SCAN by independent particles, moved to HSE06's gap, without excitons, local fields, phonons or spin–orbit coupling", "program": "dft", "known_error": "We have no test on magnets, and in our tests on 54 other crystals with direct gaps over 1.2 eV, it missed the refractive index measured below the gap by 3% on average."}, "notes": ["The onsets share the error of HSE06's gap. In our tests on 44 magnetic insulators of 3d metals, HSE06 missed the measured gap, mostly an edge of absorption, by 0.7 eV on average, and was usually too wide.", "Coordinates of k are in the reciprocal axes of the conventional cell.", "The remaining notes are on the crystal's structure and ground state.", "r²SCAN can choose the wrong magnetic order, or give one to a crystal that really has none."], "caution": "Some of these results are doubtful; see the notes after them.", "values": {"refractive_index_at_long_wavelengths": 1.85, "electronic_permittivity": 3.43, "refractive_index_at_589_nm": 1.97, "refractive_index_at_589_nm_by_polarisation": {"along c": 1.86, "along b": 1.97, "perpendicular to the bc plane": 2.08}, "birefringence_at_long_wavelengths": 0.205, "birefringence_at_589_nm": 0.22, "abbe_number": 6.1, "onset_of_direct_absorption_at_1_per_μm_eV": 2.82, "onset_above_band_gap_eV": 0.09, "onset_of_direct_absorption_at_10_per_μm_eV": 2.91, "direct_absorption_at_589_nm_per_μm": 0, "efficiency_of_an_ideal_solar_cell_0.5_μm_thick_by_direct_absorption_percent": 6.4}, "structure": {"cell": {"a": 5.323, "b": 4.39, "c": 6.949, "beta": 105.1}, "sites": [["Cu", "2a", 0, 0, 0], ["Pd", "2d", 0.5, 0, 0.5], ["F", "4e", 0.1489, 0.1818, 0.3763], ["F", "4e", 0.3331, 0.6623, 0.6075]], "relaxed_in": "r²SCAN", "starting_structure": "a calculated one from the Open Quantum Materials Database"}, "ground_state": {"method": "r²SCAN", "program": "dft", "energy_above_hull_meV_per_atom": 57, "magnetic_order": "ferromagnetic", "kind_of_order_is_decided_in_this_method": false}, "notes_on_the_results": {"notes": ["Every transition is moved up by 2.11 eV, which makes the least direct gap 2.82 eV, as in HSE06. The band gap in HSE06 is 2.73 eV, and without a phonon or the flip of a spin nothing is absorbed between the two.", "The transition across r²SCAN's least direct gap, at a point near k = (0.18, 0, −0.49), is weak: its Kane energy 2|p|²/m is 0.06 eV, as a mean over polarisations. No transition at that point up to 3.0 eV higher has a mean Kane energy of 1 eV. But absorption is strong just above that gap, so the transition across the least direct gap doesn't describe the edge.", "The polarisations' onsets lie close together: their spread, from where one reaches 1 per μm to where all do, is 0.07 eV.", "Up to 10 eV, the mean ε₂, smoothed, has 5 peaks, of which the lowest in energy and the most prominent are 2.5 at 3.1 eV, 4.8 at 3.9 eV, 1.9 at 5.5 eV and 3.1 at 8.7 eV.", "Sunlight (AM1.5G) offers 3.7 mA/cm² above the band gap of 2.73 eV, of which a film 500 nm thick on a mirror, with no reflection at its front, absorbs 2.9 by direct transitions. With only the radiative loss of a perfect absorber with that gap, a film's efficiency would be 6.4%. That is as uncertain as the absorption near the edge.", "The shift exceeds the gap that it corrects, so the strength of the absorption near the edge is uncertain. Where that absorption is strong, the index is uncertain too, even at long wavelengths. In a magnet one shift for all transitions is crude, and those within an ion's own shell, which colour many such crystals, are missing. Local fields would lower the index and the absorption most for light polarised perpendicular to its layers. In our tests on four layered semiconductors, that index less the one within the layers was 0.2 to 0.6 too high, so a large birefringence may be half the real one, and a small one many times too small or of the wrong sign.", "The remaining notes are on the crystal's structure and ground state.", "The magnetic order is undecided, since the lowest states are too close to rank with confidence.", "The gap depends on the order: in r²SCAN and on the same k-points, another state, with opposed spins and no net moment, has a gap that is 0.20 eV wider.", "Without a U, the gap in r²SCAN of a compound with moments on an open d shell can be several times too narrow."]}, "run_times": {"this_property": ["HSE06 single point with band energies (12 atoms, 48 k-points, bands at 6 k-points, spin-polarised): 47 s on 16 vCPUs (AMD EPYC).", "r²SCAN single point with independent-particle optics, 2 runs (12 atoms, 288 k-points, spin-polarised): 35 s (1 k-point for the optics, 26 empty bands) and 4.4 min (45 empty bands) on 16 vCPUs (AMD EPYC).", "Together these used 92 vCPU-minutes."]}}